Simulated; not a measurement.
{"formula": "La3Au3Bi4", "space_group": "I-43d", "property": "point defect", "of": {"defect": "interstitial Bi"}, "method": {"name": "HSE06 supercell at one k-point, with the atoms held where r²SCAN+rVV10 left them after a search in PBEsol, and corrected for its size", "program": "VASP 6.6.1, with our DFT code for the band gap and the permittivities, our DFT code for the step to the valence-band top, and pydefect 0.10.1 for the correction", "known_error": "This sort of defect wasn't checked systematically, but donors' levels deeper than 0.1 eV were 0.3 eV from measured ones on average, and anion vacancies' 0.5 eV. Any check of this hybrid's levels against measurement, here or in the notes, used r²SCAN's step from the supercell's highest filled level to the valence-band top. None was repeated with the hybrid's own step, which is used here. That step is calculated in our DFT code, and is taken to be the same in VASP."}, "notes": ["Charges from +5 to −3 were calculated, in a supercell of 60 atoms whose images lie 10.3 Å apart. There, at one mean-value k-point, away from Γ, VASP relaxed 32 defect structures with PBEsol, and then, with r²SCAN+rVV10, the best at each charge that the defect held. A relaxation stops, often at its first step in the second functional, once it is predicted to gain under 4 meV more in the first or 8 meV in the second, and that gain is counted. One that runs out of steps may have up to 50 meV left. The size correction (after Kumagai and Oba) uses a static permittivity of 34.", "Each charge's spin was chosen at a k-point that splits degenerate levels, and in PBEsol unless another came close there, so a higher one may be the true one. Only its likeliest places were calculated, so a lower one may have been missed. Only the nearest neighbours are listed, so longer bonds may be left out.", "The remaining notes are on the crystal's structure and ground state.", "The ground state's band edges weren't searched for again with spin–orbit coupling, so its gap with that may be too wide. The ground state's two gaps alone don't show whether spin–orbit coupling has inverted the bands.", "Without spin–orbit coupling, the gap in r²SCAN+rVV10 of a compound of Pb, Bi or Po can be far wider than the real one, as it is in PbTe and Bi₂Te₃.", "With spin–orbit coupling a gap in r²SCAN+rVV10 is usually too narrow, unless the bands are inverted, so it needn't be nearer the real one than the gap without."], "caution": "Some of these results are doubtful; see the notes after them.", "values": {"host_band_gap_eV": 0.77, "stable_charges": [3, 2, 1, 0], "transition_levels": [{"charges": "+3/+2", "above_valence_band_eV": 0.25, "below_conduction_band_eV": 0.52}, {"charges": "+2/+1", "above_valence_band_eV": 0.38, "below_conduction_band_eV": 0.39}, {"charges": "+1/0", "above_valence_band_eV": null, "below_conduction_band_eV": null}]}, "structure": {"cell": {"a": 10.334}, "sites": [["La", "12a", 0.375, 0, 0.25], ["Au", "12b", 0.875, 0, 0.25], ["Bi", "16c", 0.0874, 0.0874, 0.0874]], "relaxed_in": "r²SCAN+rVV10", "starting_structure": "a calculated one from the Materials Project"}, "ground_state": {"method": "r²SCAN+rVV10", "program": "our DFT code", "energy_above_hull_meV_per_atom": 0, "magnetic_order": "none"}, "notes_on_the_results": {"notes": ["VASP then ran HSE06 on seven of the defect's structures and on the perfect cell, with the atoms held. Those are the states that were stable in r²SCAN or might become so, and the hybrid hasn't tested any other charge. The valence-band top is the perfect cell's highest level, moved by HSE06's own step from its k-point to the true top, and the gap of 0.8 eV is HSE06's by our DFT code. These values leave out spin–orbit coupling, which narrows the ground state's gap by 0.20 eV. The step from the perfect cell's highest filled level to the valence-band top is 0.16 eV, by two HSE06 runs in our DFT code on r²SCAN+rVV10's structures: the perfect supercell at its one k-point, and the crystal's own cell on a k-mesh. Having only one k-point shifts that level, usually downwards through the exact exchange, and counting the step from it cancels that error.", "A carrier is widely spread in the hybrid. In so small a cell its exchange with itself and the size correction then make its level too deep, so that isn't settled.", "As the Fermi level rises through the gap, the defect's charge goes from +3 to +2, then +1, then 0. (+3/+2) lies 0.25 eV above the valence-band top and 0.52 eV below the conduction-band bottom. (+2/+1) lies 0.38 eV above the valence-band top and 0.39 eV below the conduction-band bottom. (+1/0) isn't settled, and came out 0.68 eV above the valence-band top and 0.09 eV below the conduction-band bottom. No negative state was found to be stable in the gap (though the crossing (0/−1) lies only 0.02 eV inside the conduction band).", "Counting from the valence-band top, the study from r²SCAN+rVV10's energies, in the same gap, has (+3/+2) at 0.29 eV; (+2/+1) at 0.42 eV; (+1/0) at 0.75 eV.", "At a charge of 0, with one unpaired electron and 42% of the atoms' spin on three Bi, it has 3 Au at 2.94 Å, 2 Bi at 3.04 to 3.16 Å and 3 La at 3.14 to 3.18 Å, and one Bi atom has moved 1.4 Å away from it. At a charge of +1, it has 3 Au at 2.91 to 2.94 Å, 2 Bi at 3.09 to 3.12 Å and 3 La at 3.16 to 3.20 Å, and one Bi atom has moved 1.4 Å away from it. At a charge of +2, with one unpaired electron, it has 3 La at 3.09 to 3.27 Å, 3 Bi at 3.13 to 3.54 Å and 5 Au at 3.19 to 3.66 Å, and one Bi atom has moved 1.5 Å away from it. At a charge of +3, it has 5 Au at 3.05 to 3.66 Å, 3 La at 3.07 to 3.36 Å and 3 Bi at 3.13 to 3.46 Å, and one Bi atom has moved 1.5 Å away from it.", "At a charge of 0 a carrier has a wide orbital, which in so small a cell gains up to 0.08 eV too much by exchange with itself, so it may be bound that much less.", "Much of the conduction-band bottom lies on La, whose 4f levels r²SCAN+rVV10 misplaces, so the defect's levels are less sure than usual. That near the valence-band top, and at so high a charge, (+3/+2) may not lie in the gap at all, given the error of the correction for the cell's size.", "The charge +2 is stable by only 0.07 eV, which is within this method's error, so it may not be stable at all."]}, "run_times": {"this_property": ["Our DFT code, r²SCAN single point, 2 runs (20 atoms): 20 s (3×3×3 k-mesh) and 44 s (5×5×5 k-mesh) on 4 vCPUs (AMD EPYC).", "Our DFT code, r²SCAN single point with band energies, 2 runs (20 atoms, 4×4×4 k-mesh): 18 s (bands at 20 k-points) and 32 s (bands at 28 k-points) on 16 vCPUs (AMD EPYC).", "Our DFT code, r²SCAN single point with band energies (20 atoms, 4×4×4 k-mesh, bands at 12 k-points): 56 s on 4 vCPUs (AMD EPYC).", "Our DFT code, HSE06 single point with band energies (20 atoms, 3×3×3 k-mesh, bands at 3 k-points): 4.8 min on 16 vCPUs (AMD EPYC).", "Our DFT code, r²SCAN single point with band energies (20 atoms, 32 k-points, bands at 4 k-points): 32 s on 4 vCPUs (AMD EPYC).", "Our DFT code, r²SCAN DFPT Γ-point phonons, permittivity and Born charges with their ground state (20 atoms, 5×5×5 k-mesh, further k-points of its own for the field's response): 5.3 min on 16 vCPUs (AMD EPYC).", "pydefect, finite-size charge corrections, 44 runs: 2 to 4 s each on 4 vCPUs, summing to 99 s.", "Our DFT code, HSE06 single point of the perfect supercell for the step to the valence-band top (60 atoms, 1 k-point): 55 s on 16 vCPUs (Intel Xeon).", "Our DFT code, HSE06 single point with band edges for the step to the valence-band top (20 atoms, 64 k-points): 4.0 min on 16 vCPUs (Intel Xeon).", "Its runs, timed or not, include those on the perfect crystal, and the semilocal search for the defect's structures."]}}